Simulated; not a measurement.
{"formula": "LiCd3", "space_group": "P6_3/mmc", "property": "plasma frequency and Fermi velocity", "method": {"name": "r²SCAN", "program": "The DFT code and BoltzTraP2 26.3.1", "known_error": "In our tests on 28 metals, its plasma frequencies missed the measured ones by 13% in the median and were mostly too high, most of all in the magnets Fe and FeSn, at 1.7 and 2.6 times the measured."}, "notes": ["BoltzTraP2 interpolated the bands from 672 irreducible k-points. The sums over the Fermi surface are at 300 K, without spin–orbit coupling. The plasma frequency is Drude's, unscreened. All electrons are taken to have one mean free path λ, which isn't calculated. Correlations that make electrons heavier are left out."], "structure": {"cell": {"a": 6.117, "c": 4.834}, "sites": [["Li", "2c", "1/3", "2/3", 0.25], ["Cd", "6h", 0.8305, 0.661, 0.25]], "relaxed_in": "r²SCAN", "starting_structure": "a calculated one from the Materials Project"}, "values": {"plasma_frequency_eV": 7.0, "rms_fermi_velocity_1e5_m_per_s": 12.0, "resistivity_times_mean_free_path_1e-16_ohm_m2": 12.4, "lowest_plasma_frequency_eV": 6.78, "highest_plasma_frequency_eV": 7.11, "resistivity_times_mean_free_path_along_best_axis_1e-16_ohm_m2": 12.3, "resistivity_times_mean_free_path_along_worst_axis_1e-16_ohm_m2": 12.7}, "ground_state": {"method": "r²SCAN", "program": "dft", "energy_above_hull_meV_per_atom": 0, "magnetic_order": "none"}, "notes_on_the_results": {"notes": ["The plasma frequency is 7.11 eV in the ab plane and 6.78 along c, with a root mean square of 7.00. On their own k-mesh, these sums have 0.26 states per eV and atom at the Fermi level.", "The resistivity times λ is 12.3 × 10⁻¹⁶ Ω m² in the ab plane and 12.7 along c, with a harmonic mean of 12.4."]}, "run_times": {"this_property": ["r²SCAN single point with band energies, 2 runs (8 atoms, 392 k-points): 15 s (bands at 60 k-points) and 23 s (bands at 128 k-points) on 4 vCPUs (Intel Xeon).", "r²SCAN single point with band energies, 5 runs (8 atoms, 392 k-points): from 7 s (bands at 320 k-points) to 19 s (bands at 672 k-points) on 16 vCPUs, summing to 66 s.", "BoltzTraP2, band interpolation and Boltzmann transport, 4 runs (8 atoms): from 11 s (8 bands, 60 irreducible k-points) to 20 s (9 bands, 672 irreducible k-points) on 4 vCPUs (AMD EPYC), summing to 63 s.", "Together these used 24 vCPU-minutes."]}}